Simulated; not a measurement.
{"formula": "BaTe2", "space_group": "Pnma", "property": "band gap", "method": {"name": "HSE06, without phonons or spin–orbit coupling, but for the values that name the coupling", "program": "our DFT code"}, "notes": ["HSE06's band edges were sought on its k-mesh, at points where the ground state's bands lie at or near their edges, and where its own levels pointed to a narrower gap. So a place that symmetry doesn't fix is usually taken from those bands, and is only rough.", "The change that spin–orbit coupling makes to the gap is from HSE06 made self-consistent with it.", "In our tests on 16 gaps under 4 eV, HSE06 with the coupling was 0.2 eV narrower than measured on average, and it can be 1 eV narrower in an ionic crystal.", "Coordinates of k are in the reciprocal axes of the conventional cell."], "caution": "The crystal's structure or ground state is in some doubt; see the notes after the results.", "structure": {"cell": {"a": 8.28, "b": 4.543, "c": 11.625}, "sites": [["Ba", "4c", 0.1851, 0.25, 0.1484], ["Te", "4c", 0.1018, 0.25, 0.455], ["Te", "4c", 0.1359, 0.25, 0.8416]], "relaxed_in": "r²SCAN+rVV10", "starting_structure": "a calculated one from the Alexandria database"}, "values": {"band_gap_eV": 0.91, "gap_type": "indirect", "valence_top_at": "near k = (0, 0.15, 0)", "conduction_bottom_at": "zone-boundary point k = (0.5, 0, 0.5)", "least_direct_gap_eV": 1.07, "least_direct_gap_at": "near k = (0.33, 0, 0)", "band_gap_with_spin_orbit_eV": 0.75, "least_direct_gap_with_spin_orbit_eV": 0.81}, "ground_state": {"method": "r²SCAN+rVV10", "program": "our DFT code", "energy_above_hull_meV_per_atom": 6, "band_gap_eV": 0.7, "band_gap_with_spin_orbit_eV": 0.58, "magnetic_order": "none"}, "repeats": [{"of": "relaxation and ground state", "report": ["VASP relaxed BaTe₂ again in r²SCAN+rVV10, from our DFT code's structure but with its own starting spins, with VASP's own PAW files and energies of the elements. Our DFT code's values are in brackets.", "It has space group Pnma, with a = 8.288 Å (8.280 Å), b = 4.548 Å (4.543 Å), c = 11.642 Å (11.625 Å), and no atom shifted by more than 0.003 Å within the cell.", "Formation energy: −1.424 eV per atom (−1.426).", "Volume: 36.57 Å³ per atom (36.44).", "Gap in HSE06: 0.90 eV (0.91).", "Gap in r²SCAN+rVV10: 0.69 eV (0.70).", "For the gap, VASP ran HSE06 on a coarse k-mesh. Its gap is corrected by the change in our DFT code's from that mesh to the ground state's, which is +0.02 eV."], "run_times": {"this_calculation": ["The learned potential PET-OMat, finite-difference Hessian to precondition DFT's relaxation, 2 runs (12 atoms): 9 to 10 s each on 4 vCPUs (Intel Xeon).", "Our DFT code, HSE06 single point with band energies (12 atoms, 4 k-points, bands at 3 k-points): 21 s on 16 vCPUs (AMD EPYC)."]}}], "notes_on_the_results": {"notes": ["The remaining notes are on the crystal's structure and ground state.", "The crystal lies 6 meV per atom above another structure of this formula, one from the Materials Project in space group I4/mcm."], "on_the_method": {"known_error": "In our tests on 27 semiconductors to which it gave under 1 eV, HSE06 missed the measured gap by 0.2 eV on average."}}, "run_times": {"this_property": ["Our DFT code, HSE06 single point with band energies (12 atoms, 54 k-points, bands at 5 k-points): 39 s on 32 vCPUs (AMD EPYC).", "Our DFT code, HSE06 single point with band energies (12 atoms, 8 k-points, bands at 2 k-points): 21 s on 16 vCPUs (AMD EPYC).", "Our DFT code, HSE06+SOC single point with band energies (12 atoms, 8 k-points, bands at 2 k-points): 1.7 min on 32 vCPUs (AMD EPYC).", "Together these used 81 vCPU-minutes."]}}